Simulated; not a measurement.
{"formula": "Mg6PdCu", "space_group": "I4/mmm", "property": "relaxed structure and formation energy", "method": {"name": "r²SCAN", "program": "dft", "known_error": "On alloys and other crystals with few anions or none in our tests, it missed measured formation enthalpies by 0.05 eV per atom and volumes by 1.5% on average. Its competing phases and elements may have used any of our builds. Put on one zero, their energies agreed within 0.13 meV per atom in nine of ten, but about one magnetic run in fifty ended in another state."}, "notes": ["A learned potential took the relaxation's first steps, and DFT finished it. No distortion of lower symmetry was looked for, except any that an order of spins or orbitals brings, so the crystal may be unstable against one.", "The hull is built from a list of measured and predicted phases of these elements, in the same method. Most of those were relaxed by a learned potential and then loosely by DFT, which in a few left the potential's cell as it was.", "In our tests the cohesive energies of 22 transition metals missed by 0.4 eV per atom on average, and a compound carries its elements' errors in proportion.", "The states at the Fermi level are averaged over about 0.1 eV.", "A label such as Mg1 counts that element's sites, in the structure's order.", "The formation energy is relative to hcp Mg, fcc Pd (ferromagnetic in r²SCAN, unlike the real metal; the moments lower that metal by about 10 meV per Pd atom) and fcc Cu.", "Our list of phases has no other structure of this formula, so none was compared."], "structure": {"cell": {"a": 4.565, "c": 14.413}, "sites": [["Mg", "4e", 0, 0, 0.2485], ["Mg", "8g", 0, 0.5, 0.1033], ["Pd", "2a", 0, 0, 0], ["Cu", "2b", 0, 0, 0.5]], "relaxed_in": "r²SCAN", "before_relaxation": {"source": "a calculated one from the Alexandria database", "space_group": "I4/mmm", "cell": {"a": 4.508, "c": 15.202}, "sites": [["Mg", "4e", 0, 0, 0.2491], ["Mg", "8g", 0, 0.5, 0.1025], ["Pd", "2a", 0, 0, 0], ["Cu", "2b", 0, 0, 0.5]]}}, "values": {"formation_energy_eV_per_atom": -0.21, "energy_above_hull_meV_per_atom": 41, "cohesive_energy_eV_per_atom": 2.49, "band_gap_eV": 0.0, "states_at_fermi_level_per_eV_per_atom": 0.28, "unenhanced_sommerfeld_coefficient_mJ_per_K2_per_mol_of_atoms": 0.67, "density_g_per_cm3": 3.49, "volume_Å3_per_atom": 18.77, "magnetic_order": "none", "dimensions_of_bonding": 3, "is_polar": false, "nearest_neighbours_Å": {"Mg–Cu": 2.73, "Mg–Pd": 2.73, "Mg–Mg": 2.98}, "neighbours": {"Mg1": "12 Mg (4 at 3.10, 4 at 3.13 and 4 at 3.23 Å)", "Mg2": "2 Pd at 2.73 Å, 2 Cu at 2.73 Å and 9 Mg at 2.98 to 3.23 Å", "Pd": "8 Mg at 2.73 Å [cube]", "Cu": "8 Mg at 2.73 Å [cube]"}, "shortest_distances_of_other_pairs_Å": {"Pd–Cu": 3.23}, "lowest_mixture_of_other_formulas": [{"formula": "Mg26Pd7", "space_group": "Fm-3", "share_of_atoms": 0.589, "formation_energy_eV_per_atom": -0.366, "structure_is_by_analogy": true}, {"formula": "Mg2Cu", "space_group": "Fddd", "share_of_atoms": 0.375, "formation_energy_eV_per_atom": -0.095, "structure_is_from": "the Materials Project"}, {"formula": "Mg", "share_of_atoms": 0.036}], "energy_above_that_mixture_meV_per_atom": 41}, "notes_on_the_results": {"notes": ["No moments survive from a start with parallel spins."]}, "run_times": {"relaxation_and_ground_state": ["The learned potential PET-MAD, first guess at the structure, which DFT may not use (8 atoms): 17 s on 4 vCPUs (Intel Xeon).", "r²SCAN single point, 4 runs (8 atoms): from 6 s (243 k-points, light settings) to 10 s (576 k-points) on 4 vCPUs (AMD EPYC), summing to 33 s.", "r²SCAN relaxation (8 atoms, 243 k-points, 7 steps): 17 s on 4 vCPUs (AMD EPYC).", "r²SCAN single point with band energies (8 atoms, 288 k-points, bands at 153 k-points): 17 s on 4 vCPUs (AMD EPYC).", "Together these used 5.6 vCPU-minutes."]}}